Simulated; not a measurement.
{"formula": "AuTeI", "space_group": "P2_1/c", "property": "relaxed structure and ground state", "method": {"name": "PBE0", "program": "dft", "in_general": "The crystal is relaxed with density functional theory in a plane-wave PAW code, using PBE0, a hybrid functional with a quarter of exact exchange, with spin. DFT starts from a learned potential's guess (PET-MAD or PET-OMat) where that lies near the starting structure, and from the starting structure too where the guess goes far. A few collinear magnetic orders are tried wherever a moment survives, and the relaxation keeps the starting symmetry unless such an order lowers it. All this is at 0 K, for perfectly ordered crystals, without zero-point energy, spin–orbit coupling, a Hubbard U or long-range dispersion forces. Here r²SCAN relaxes each crystal first and searches its magnetic orders. PBE0 then relaxes it again on a coarser k-mesh, and its energy is corrected to the usual mesh by the change that r²SCAN shows between the two. In HSE06, where we tested it, that leaves an error of about 2 meV per atom in an insulator, and up to 20 in a metal. Where both functionals give a crystal no moments and a gap of over 0.15 eV, and r²SCAN shows that the coarser mesh displaces its structure, that is corrected in the same way.", "caveats": ["Spin–orbit coupling, which is left out, may narrow this gap. In our tests on 207 iodides, pooled over methods from PBE and r²SCAN to hybrids and G₀W₀, it took 0.2 eV off the gap in the median, and up to 0.5."]}, "structure": {"cell": {"a": 8.02, "b": 7.821, "c": 7.299, "beta": 106.69}, "sites": [["Au", "4e", 0.0419, 0.1363, 0.264], ["Te", "4e", 0.1454, 0.6343, 0.9906], ["I", "4e", 0.3054, 0.0649, 0.1168]], "relaxed_in": "PBE0", "starting_structure": "a measured one from the Crystallography Open Database", "before_relaxation": {"space_group": "P2_1/c", "cell": {"a": 7.313, "b": 7.624, "c": 7.255, "beta": 106.26}, "sites": [["Au", "4e", 0.0346, 0.1395, 0.263], ["Te", "4e", 0.172, 0.6301, 0.991], ["I", "4e", 0.3242, 0.0857, 0.1108]]}}, "values": {"volume_Å3_per_atom": 36.54, "density_g_per_cm3": 6.84, "formation_energy_eV_per_atom": -0.169, "band_gap_eV": 2.26, "least_direct_gap_eV": 2.29, "magnetic_order": "none"}, "measured": ["Measured at an unlisted temperature: a = 7.313 Å, b = 7.624 Å, c = 7.255 Å and β = 106.26° (Fenner and Mootz, Journal of Solid State Chemistry, 1978; COD 1510182). The relaxed volume is 12.9% larger. In the measured cell, the relaxed fractional coordinates put every atom within 0.23 Å of its measured place."], "notes_on_the_results": {"notes": ["Relaxed AuTeI: space group P2_1/c, 12 atoms in the primitive cell, 36.54 Å³ per atom, 6.84 g/cm³", "Neighbours: Au has 3 Te (1 at 2.65, 1 at 2.67 and 1 at 2.71 Å) and 1 I at 2.69 Å [AuTe₃I square, angles 73 to 102°]. Te has 3 Au (1 at 2.65, 1 at 2.67 and 1 at 2.71 Å) and 1 Te at 3.17 Å. I has 1 Au at 2.69 Å. The shortest Au–Au distance is 3.96 Å.", "The strongest bonds, judged by their lengths, form layers, and the shortest contact between those is I–I at 4.09 Å.", "DFT ends in this structure both from the starting structure and from a learned potential's guess.", "Formation energy: −0.169 eV per atom, from fcc Au (space group Fm-3m), trigonal Te (space group P3_121) and solid I₂ (space group Cmce).", "Magnetism: no moments.", "r²SCAN had relaxed the crystal to 35.15 Å³ per atom.", "Band gap (PBE0): 2.26 eV, indirect, from a point near k = (0, 0.37, 0.17) to a point near k = (0, 0.39, 0). At their nearest, the two edges' k-points lie 0.15 Å⁻¹ apart. The least direct gap is 2.29 eV, at a point near k = (0.04, 0.39, 0.08). Spin–orbit coupling, which is left out, may narrow this gap. In our tests on 207 iodides, pooled over methods from PBE and r²SCAN to hybrids and G₀W₀, it took 0.2 eV off the gap in the median, and up to 0.5. On this structure r²SCAN's gap is 1.29 eV, and its least direct gap is 1.33 eV. Here k is in the reciprocal axes of the conventional cell."]}, "run_times": {"this_calculation": ["r²SCAN single point, 4 runs (12 atoms): from 9 s (12 k-points) to 28 s (96 k-points) on 4 vCPUs (AMD EPYC), summing to 67 s.", "r²SCAN relaxation, 2 runs (12 atoms): 23 s (3×3×3 k-mesh, 9 steps) and 24 s (96 k-points, 5 steps) on 16 vCPUs (AMD EPYC).", "r²SCAN relaxation, 2 runs (12 atoms, 16 k-points, 6 steps): 13 to 21 s each on 4 vCPUs (AMD EPYC).", "PBE0 relaxation (12 atoms, 12 k-points, 9 steps): 1.8 min on 16 vCPUs (AMD EPYC).", "r²SCAN single point with band energies, 3 runs (12 atoms, 24 k-points): from 9 s (bands at 74 k-points) to 11 s (bands at 53 k-points) on 16 vCPUs (AMD EPYC), summing to 29 s.", "r²SCAN single point with band energies (12 atoms, 24 k-points, bands at 15 k-points): 41 s on 4 vCPUs (Intel Xeon).", "PBE0 single point with band energies (12 atoms, 36 k-points, bands at 6 k-points): 39 s on 32 vCPUs (AMD EPYC).", "Together these used 79 vCPU-minutes."]}}